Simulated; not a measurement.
{"formula": "Y5As4Te", "space_group": "Immm", "property": "orbital make-up of the electronic states", "method": {"name": "r²SCAN+rVV10, with Löwdin's projections of the states", "program": "our DFT code", "known_error": "In our tests on 61 crystals, our DFT code and VASP agreed within 0.05 eV on a centre and 1 point on a share nine times in ten, but another choice of orbitals often changes a share by 10 to 60% of itself, and typically moves a centre by 0.1 eV, or by 0.3 for an early metal's d and 0.7 for a metal's p."}, "notes": ["Our DFT code projects the states on free atoms' orbitals, made orthogonal by Löwdin's method, and our own script averages over energy, so counts and shares are approximate.", "A shell's centre is the mean energy of the middle 80% of its filled states, over all its element's atoms, and its marks are the means around their 10% and 90% points. Its count includes its share of the bonds, so a formally empty shell has one too.", "Energies are from the Fermi level, and states are counted down to −17 eV. A shell may have gaps between its marks, so its centre is a mean and needn't be a level. Weight in a distant band can pull a mark far out, and the centre too.", "Densities of states are of both spins, and are converged to about 5%, except beside narrow peaks and in dips. Those at the Fermi level are averaged over about 0.1 eV, so beside a steep edge they take in its tail.", "The rest of the states lies in shells that aren't named, such as most elements' outer s, or in no orbital, as between the atoms. Most metals' empty p shells aren't projected on, so their neighbours' counts and shares take in part of that weight.", "The d shell of Y is wide enough to take in part of the neighbours' states, so its weight in the filled states and at the Fermi level can be too high.", "These states are calculated without spin–orbit coupling, which would split Te 5p."], "caution": "The crystal's structure or ground state is in some doubt; see the notes after the results.", "structure": {"cell": {"a": 4.139, "b": 5.88, "c": 20.795}, "sites": [["Y", "2a", 0, 0, 0], ["Y", "4i", 0, 0, 0.1986], ["Y", "4i", 0, 0, 0.389], ["As", "4j", 0.5, 0, 0.0994], ["As", "4j", 0.5, 0, 0.297], ["Te", "2d", 0.5, 0, 0.5]], "relaxed_in": "r²SCAN+rVV10", "starting_structure": "a calculated one from the Alexandria database"}, "values": {"filled_shells": {"Y 4d": {"electrons_per_atom": 2.0, "centre_eV": null, "lower_mark_eV": null, "upper_mark_eV": -1.3}, "As 4s": {"electrons_per_atom": 1.5, "centre_eV": -11.01, "lower_mark_eV": -11.4, "upper_mark_eV": -10.6}, "As 4p": {"electrons_per_atom": 4.0, "centre_eV": -2.93, "lower_mark_eV": -4.3, "upper_mark_eV": -1.9}, "Te 5s": {"electrons_per_atom": 1.6, "centre_eV": -12.67, "lower_mark_eV": -12.9, "upper_mark_eV": -11.9}, "Te 5p": {"electrons_per_atom": 4.5, "centre_eV": -4.3, "lower_mark_eV": -5.3, "upper_mark_eV": -2.7}}, "states_at_the_fermi_level_per_eV_per_atom": 0.19, "mean_states_per_eV_per_atom_in_ranges_from_the_fermi_level": {"−1.5 to 0 eV": 0.1, "−0.3 to 0 eV": 0.17, "0 to 0.3 eV": 0.21, "0 to 1.5 eV": 0.41}, "shares_at_the_fermi_level_percent": {"Y 4d": 82, "As 4p": 11, "Te 5p": 2, "the rest": 4}, "states_at_the_fermi_level_per_eV_per_atom_of_its_element": {"Y 4d": 0.31, "As 4s": 0.001, "As 4p": 0.054, "Te 5s": 0.001, "Te 5p": 0.041}}, "ground_state": {"method": "r²SCAN+rVV10", "program": "our DFT code", "energy_above_hull_meV_per_atom": 15, "magnetic_order": "none"}, "notes_on_the_results": {"notes": ["Part of Y 4d lies far down, among the s bands, which pull its lower mark down to −9.4 eV, and can pull its centre too, which comes out at −3.48 eV, so neither is given as a value.", "Within 1.5 eV of the Fermi level the density of states, per eV and atom and averaged over about 0.1 eV, is highest (0.68) at the upper end of that range. Within 1.5 eV of the Fermi level it is lowest (0.049) at −0.95 eV.", "The remaining notes are on the crystal's structure and ground state.", "Another structure of this formula, one built by analogy with a form of Th₅As₄Te, in space group C2/m, lies 13 meV per atom below the crystal."]}, "run_times": {"this_property": ["Our DFT code, r²SCAN+rVV10 single point with density of states (10 atoms, 9×9×9 k-mesh, 16×16×16 k-mesh for the density of states): 85 s on 16 vCPUs (AMD EPYC)."]}}